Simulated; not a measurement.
{"formula": "YMg2Ag2", "space_group": "I4/mmm", "property": "orbital make-up of the electronic states", "method": {"name": "r²SCAN, with Löwdin's projections of the states", "program": "our DFT code", "known_error": "In our tests on 61 crystals, our DFT code and VASP agreed within 0.05 eV on a centre and 1 point on a share nine times in ten, but another choice of orbitals often changes a share by 10 to 60% of itself, and typically moves a centre by 0.1 eV, or by 0.3 for an early metal's d and 0.7 for a metal's p."}, "notes": ["Our DFT code projects the states on free atoms' orbitals, made orthogonal by Löwdin's method, and our own script averages over energy, so counts and shares are approximate.", "A shell's centre is the mean energy of the middle 80% of its filled states, over all its element's atoms, and its marks are the means around their 10% and 90% points. Its count includes its share of the bonds, so a formally empty shell has one too.", "Energies are from the Fermi level, and states are counted down to −12 eV, or −17 for Y 4d. A shell may have gaps between its marks, so its centre is a mean and needn't be a level. Weight in a distant band can pull a mark far out, and the centre too.", "Densities of states are of both spins, and are converged to about 5%, except beside narrow peaks and in dips. Those at the Fermi level are averaged over about 0.1 eV, so beside a steep edge they take in its tail.", "The d shell of Y is wide enough to take in part of the neighbours' states, so its weight in the filled states and at the Fermi level can be too high."], "caution": "Some of these results are doubtful; see the notes after them.", "structure": {"cell": {"a": 4.176, "c": 12.698}, "sites": [["Y", "2a", 0, 0, 0], ["Mg", "4d", 0, 0.5, 0.25], ["Ag", "4e", 0, 0, 0.3944]], "relaxed_in": "r²SCAN", "starting_structure": "a calculated one from the Open Quantum Materials Database"}, "values": {"filled_shells": {"Y 4d": {"electrons_per_atom": 2.1, "centre_eV": -1.71, "lower_mark_eV": -5.2, "upper_mark_eV": -0.2}, "Ag 4d": {"electrons_per_atom": 9.8, "centre_eV": -5.32, "lower_mark_eV": -6.0, "upper_mark_eV": -4.7}}, "states_at_the_fermi_level_per_eV_per_atom": 0.56, "mean_states_per_eV_per_atom_in_ranges_from_the_fermi_level": {"−1.5 to 0 eV": 0.45, "−0.3 to 0 eV": 0.57, "0 to 0.3 eV": 0.57, "0 to 1.5 eV": 0.56}, "shares_at_the_fermi_level_percent": {"Y 4d": 47, "Ag 4d": 3, "the rest": 50}, "states_at_the_fermi_level_per_eV_per_atom_of_its_element": {"Y 4d": 1.32, "Ag 4d": 0.042}}, "ground_state": {"method": "r²SCAN", "program": "our DFT code", "energy_above_hull_meV_per_atom": 58, "magnetic_order": "none"}, "notes_on_the_results": {"notes": ["Within 1.5 eV of the Fermi level the density of states, per eV and atom and averaged over about 0.1 eV, is highest (0.63) at +0.85 eV. Within 1.5 eV of the Fermi level it is lowest (0.29) at the lower end of that range.", "The rest of the states lies in shells that aren't named, such as most elements' outer s, or in no orbital, as between the atoms. At the Fermi level it is so large that the named shells are a poor description. Most metals' empty p shells aren't projected on, so their neighbours' counts and shares take in part of that weight."]}, "run_times": {"this_property": ["Our DFT code, r²SCAN single point with density of states (5 atoms, 9×9×9 k-mesh, 17×17×17 k-mesh for the density of states): 11 s on 16 vCPUs (AMD EPYC)."]}}